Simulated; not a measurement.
{"formula": "Zn15Ga", "space_group": "P-6m2", "property": "orbital make-up of the electronic states", "method": {"name": "r²SCAN, with Löwdin's projections of the states", "program": "our DFT code", "known_error": "In our tests on 61 crystals, our DFT code and VASP agreed within 0.05 eV on a centre and 1 point on a share nine times in ten, but another choice of orbitals often changes a share by 10 to 60% of itself, and typically moves a centre by 0.1 eV, or by 0.3 for an early metal's d and 0.7 for a metal's p."}, "notes": ["Our DFT code projects the states on free atoms' orbitals, made orthogonal by Löwdin's method, and our own script averages over energy, so counts and shares are approximate.", "A shell's centre is the mean energy of the middle 80% of its filled states, over all its element's atoms, and its marks are the means around their 10% and 90% points. Its count includes its share of the bonds, so a formally empty shell has one too.", "In our tests against measurement (in arXiv:1505.05245 and arXiv:2007.11150), r²SCAN put the d states of Zn and Cd 1.6 to 3.2 eV too high.", "Energies are from the Fermi level, and states are counted down to −17 eV. A shell may have gaps between its marks, so its centre is a mean and needn't be a level. Weight in a distant band can pull a mark far out, and the centre too.", "Densities of states are of both spins, and are converged to about 5%, except beside narrow peaks and in dips. Those at the Fermi level are averaged over about 0.1 eV, so beside a steep edge they take in its tail."], "caution": "Some of these results are doubtful; see the notes after them.", "structure": {"cell": {"a": 5.202, "c": 10.078}, "sites": [["Zn", "1a", 0, 0, 0], ["Zn", "2h", "1/3", "2/3", 0.2563], ["Zn", "3j", 0.4994, 0.5006, 0], ["Zn", "3k", 0.5004, 0.4996, 0.5], ["Zn", "6n", 0.8331, 0.1669, 0.2444], ["Ga", "1b", 0, 0, 0.5]], "relaxed_in": "r²SCAN", "starting_structure": "a calculated one from the Alexandria database"}, "values": {"filled_shells": {"Zn 3d": {"electrons_per_atom": 10.0, "centre_eV": -7.98, "lower_mark_eV": -8.6, "upper_mark_eV": -7.4}, "Ga 4s": {"electrons_per_atom": 1.6, "centre_eV": -7.12, "lower_mark_eV": -10.4, "upper_mark_eV": -2.3}, "Ga 4p": {"electrons_per_atom": 3.5, "centre_eV": -4.28, "lower_mark_eV": -8.6, "upper_mark_eV": -1.0}}, "states_at_the_fermi_level_per_eV_per_atom": 0.2, "mean_states_per_eV_per_atom_in_ranges_from_the_fermi_level": {"−1.5 to 0 eV": 0.24, "−0.3 to 0 eV": 0.19, "0 to 0.3 eV": 0.19, "0 to 1.5 eV": 0.25}, "shares_at_the_fermi_level_percent": {"Ga 4p": 10, "Ga 4s": 4, "Zn 3d": 3, "the rest": 84}, "states_at_the_fermi_level_per_eV_per_atom_of_its_element": {"Zn 3d": 0.005, "Ga 4s": 0.13, "Ga 4p": 0.3}}, "ground_state": {"method": "r²SCAN", "program": "our DFT code", "energy_above_hull_meV_per_atom": 18, "magnetic_order": "none"}, "notes_on_the_results": {"notes": ["Within 1.5 eV of the Fermi level the density of states, per eV and atom and averaged over about 0.1 eV, is highest (0.33) at +1.25 eV. Within 1.5 eV of the Fermi level it is lowest (0.18) at +0.10 eV.", "The rest of the states lies in shells that aren't named, such as most elements' outer s, or in no orbital, as between the atoms. At the Fermi level it is so large that the named shells are a poor description. Most metals' empty p shells aren't projected on, so their neighbours' counts and shares take in part of that weight.", "The remaining notes are on the crystal's structure and ground state.", "Learned potentials relaxed some other structures of this formula and put them higher, and DFT didn't calculate them, so one may still be lower."]}, "run_times": {"this_property": ["Our DFT code, r²SCAN single point with density of states (16 atoms, 256 k-points, 1,575-point k-mesh for the density of states): 40 s on 16 vCPUs (AMD EPYC)."]}}